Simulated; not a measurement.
{"formula": "Ti3NiPt2", "space_group": "Cmmm", "property": "Bader charges", "method": {"name": "r²SCAN, with Bader's analysis of the density", "program": "our DFT code", "known_error": "In our tests on over 100 crystals, our DFT code's and VASP's mean charges of an element differed by 0.01 e in the median, and by about 0.3 e at most, in perchlorates, where our DFT code's match a calculation with all the electrons."}, "notes": ["Sites are numbered by element in the order of the structure's list, and are given only where an element's atoms differ by 0.05 e or more.", "A Bader charge is not an oxidation state: in a salt it's usually smaller, and in an alloy it also counts how the atoms share the space.", "Our own script averages the atoms' charges, and gives any maximum of the density on a bond between two like atoms of a non-metal or metalloid to those atoms.", "Electrons between the atoms, as in an electride, count as an atom's unless the density has a maximum there.", "The values leave out spin–orbit coupling.", "The remaining notes are on the crystal's structure and ground state.", "r²SCAN can give a metal moments that are too large, or that the real one lacks, and can choose the wrong order."], "structure": {"cell": {"a": 3.927, "b": 11.779, "c": 3.809}, "sites": [["Ti", "2a", 0, 0, 0], ["Ti", "4i", 0, 0.3378, 0], ["Ni", "2c", 0.5, 0, 0.5], ["Pt", "4j", 0, 0.1631, 0.5]], "relaxed_in": "r²SCAN", "starting_structure": "a calculated one from the Alexandria database"}, "values": {"mean_charges_e": {"Ti": 1.33, "Ni": -0.73, "Pt": -1.63}, "charges_of_unlike_sites_e": {"Ti1": 1.29, "Ti2": 1.35}, "mean_basin_volumes_Å3": {"Ti": 10.0, "Ni": 14.7, "Pt": 21.7}}, "ground_state": {"method": "r²SCAN", "program": "our DFT code", "energy_above_hull_meV_per_atom": 47, "magnetic_order": "antiferromagnetic"}, "run_times": {"this_property": ["Our DFT code, r²SCAN single point with Bader charges (12 atoms, 540 k-points, spin-polarised): 47 s on 16 vCPUs (Intel Xeon)."]}}